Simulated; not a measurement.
{"subject": "Diffusion of one Cu adatom on Mo(110) with W in a quarter of its top layer", "series": ["Adatoms on Mo(110) with W in a quarter of its top layer, in which the adatom changes", "Cu adatoms on Mo(110), with a solute in a quarter of its top layer, in which the solute changes"], "substrate": "The cell has Mo₆₀W₄ and one adatom, in 10.89 × 10.89 Å at 109°, and is 22.2 Å high. It was cut from the bcc crystal (a = 3.143 Å in r²SCAN+rVV10), with close-packed rows along x, and its lowest 32 atoms are held. The added element's arrangement is a chosen model, p(2×2), and wasn't compared with others, such as mixed, clustered or misfitted ones. The clean slab was relaxed in each semilocal method, also from one random shake, which found nothing lower by over 0.02 eV. No other reconstruction was tried, whatever the real face does.", "method": {"r²SCAN+rVV10": "Plane-wave PAW in the DFT code, with a cutoff of 450 eV (the middle of a smooth one), 3 × 3 k-points centred on Γ, Gaussian smearing of 0.15 eV extrapolated to zero, and a dipole correction. Sites and saddles were run without spin, unless a test of each found a lower magnetic state. Each site and saddle is converged to 0.03 eV/Å on DFT's own forces, and each saddle's DFT curvature along its path is negative or nearly zero, unless a doubt says otherwise. Forces had an SCF tolerance of 1e-6 eV an atom, which is looser than the default. Each energy had the default, and the program's search for lower electronic states.", "PBEsol": "Converged in the same way at its own lattice constant (-0.4%), with a cutoff of 420 eV. Its points began at r²SCAN+rVV10's, and it had no search of its own for other sites or paths.", "RPBE": "Converged in the same way at its own lattice constant (+1.0%), with a cutoff of 420 eV. Its points began at r²SCAN+rVV10's, and it had no search of its own for other sites or paths.", "search": "The learned potential PET-MAD-S v1.6.0 and then PET-OMat-S v1.0.0, corrected to this case's 20 r²SCAN+rVV10 points, proposed the structures. From 14 unlike places it found 2 sites and traced 5 paths between sites, and 6 exchanges with one surface atom, of which DFT followed the lowest if it came within about 0.6 eV of the hops. Every energy here is DFT's, but which sites a saddle joins, and the stability of each point in other directions, rest on that corrected potential. An exchange that DFT didn't follow can still end far below the adatom's lowest site.", "left_out": "The energies have no zero-point or thermal part, and no spin–orbit coupling. The cell is neutral, and the surface has no defects but those named."}, "known_errors": ["No measurement on a strained, capped, alloyed or partly covered metal was compared. Against 87 measured barriers on flat faces, mostly of metals, r²SCAN+rVV10's median error is 26% (0.08 eV), more often too high than too low, which misses our mark of 20%. Between cases that share an adatom or a substrate and differ by over 0.1 eV, it has the right order in 169 of 186 pairs, with a mean error of 47% of the mean difference. The measurements have errors too, and those of different laboratories sometimes differ severalfold. On the 67 that all three have, the median errors are 25% in r²SCAN+rVV10, 26% in PBEsol and 19% in RPBE.", "Against 26 measured adsorption energies of metal atoms, nearly all on metals, r²SCAN+rVV10's median error is 26% (0.53 eV; always guessing the measured median gives 15%), and it binds too strongly in 21. That misses our mark of 10%.", "A harder search from other starts, begun on another potential, was made for 24 random cases of this sort. It changed none of 31 barriers by over 0.03 eV, and 2 more had a value in only one of the searches. Rearranged structures are only met by chance, and it met one over 0.1 eV below the usual search's lowest in 1 of those cases. In one its lowest site was 1.6 eV (20%) higher.", "In 15 random cases on flat metals, two more layers with a finer k-mesh and more vacuum changed barriers by a mean of 0.01 eV (2% of their mean size) and at most 0.03 eV, and adsorption energies by a mean of 0.04 eV (1% or less of their mean size) and at most 0.14 eV. In 1 case the larger cell gave no barrier. In one more the two cells' lowest sites were unlike structures, 2.8 eV apart.", "In 11 random cases on flat metals, a wider cell changed barriers by a mean of 0.01 eV (3% of their mean size) and at most 0.07 eV, and adsorption energies by a mean of 0.04 eV (1% of their mean size) and at most 0.11 eV. In one more the two cells' lowest sites were unlike structures, 1.1 eV apart."], "meanings": "An adsorption energy is from the clean slab and the free atom, and is negative where the atom binds. A barrier for hopping is the highest saddle on the lowest route that was found from the adatom's lowest site to a copy of it, less that site's energy. A structure counts as rearranged, and not as a site, if an atom of the slab has left its place, or if the adatom lies over 2 Å below where it would touch the slab from above (by covalent radii).", "energies_eV": {"barrier for hopping, in the easiest direction": {"r²SCAN+rVV10": 0.35, "PBEsol": 0.336, "RPBE": 0.274}, "adsorption energy": {"r²SCAN+rVV10": -3.823, "PBEsol": -3.785, "RPBE": -2.99}}, "agreement_between_methods": ["The barrier for hopping spans 0.076 eV among these 3 methods, or 24% of their mean size.", "The adsorption energy spans 0.833 eV among these 3 methods, or 24% of their mean size.", "They agree on the sign of each energy that more than one of them gives."], "rates_per_second": {"about": "At 25, 100, 250 and 400 °C, for crossing one copy of that saddle from the site that its barrier counts from, by transition-state theory with no tunnelling or recrossing. Every method takes r²SCAN+rVV10's prefactors, which treat the adatom alone, on a held slab, as a quantum harmonic oscillator. The prefactors haven't been checked against measurements, and an error of 0.1 eV in a barrier changes a rate 49-fold at 25 °C and 5.6-fold at 400 °C.", "hopping, in the easiest direction": {"prefactor": "1.2e12, 1.2e12, 1.2e12, 1.2e12 (from vibrations of 1.1, 3.5 and 5.4 THz at the site, and 3.1 and 5.6 THz across the saddle)", "r²SCAN+rVV10": "1.5e6, 2.3e7, 5.3e8, 3.0e9", "PBEsol": "2.6e6, 3.6e7, 7.2e8, 3.8e9", "RPBE": "2.9e7, 2.5e8, 2.8e9, 1.1e10", "fastest_over_slowest": "19, 11, 5.4, 3.7"}}, "routes_in_r²SCAN+rVV10": {"barrier for hopping, in the easiest direction": "Routes of this height span the whole plane. On the corrected potential one of them has 2 moves, of 3.0 and 2.5 Å, and advances by (1.8, -5.1) Å."}, "sites_and_saddles_in_r²SCAN+rVV10": {"lowest site": {"place": "a long bridge (the lattice's own site)", "nearest_neighbours_A": "1 W at 2.49, 1 Mo at 2.51, 1 Mo at 2.87, 1 Mo at 2.88", "height_over_the_clean_slab's_outermost_atom_A": 1.88, "most_displaced_atom_of_the_slab": "Mo, by 0.06 Å", "adatom's_Bader_charge_e": -0.27, "adatom's_Hirshfeld_moment_muB": 0.0, "change_in_the_work_function_eV": -0.18, "atoms_around_the_adatom_A": "Cu 0.00 0.00 0.00; W -0.93 -1.30 -1.91; Mo 0.95 1.35 -1.89; Mo 1.82 -1.25 -1.84; Mo -1.79 1.30 -1.84; Mo 0.01 0.02 -4.03"}, "saddle of the hop": {"energy_over_the_lowest_site_eV": 0.35, "place": "a short bridge", "nearest_neighbours_A": "2 Mo at 2.48", "height_over_the_clean_slab's_outermost_atom_A": 2.01, "most_displaced_atom_of_the_slab": "Mo, by 0.07 Å", "adatom's_Bader_charge_e": -0.2, "adatom's_Hirshfeld_moment_muB": 0.0, "change_in_the_work_function_eV": -0.25, "adatom's_rough_share_of_the_motion_along_the_path": 0.98, "atoms_around_the_adatom_A": "Cu 0.00 0.00 0.00; Mo 0.46 -1.34 -2.03; Mo -0.51 1.33 -2.03; Mo 2.23 1.26 -1.98; W -2.28 -1.27 -2.01; W 3.16 -1.30 -2.02; Mo -3.21 1.28 -2.00"}, "other site 1": {"energy_over_the_lowest_site_eV": 0.036, "place": "0.3 Å from a long bridge (the lattice's own site)", "nearest_neighbours_A": "2 Mo at 2.52, 1 W at 2.68", "height_over_the_clean_slab's_outermost_atom_A": 1.9, "most_displaced_atom_of_the_slab": "Mo, by 0.05 Å", "adatom's_Bader_charge_e": -0.26, "adatom's_Hirshfeld_moment_muB": 0.0, "change_in_the_work_function_eV": -0.19, "atoms_around_the_adatom_A": "Cu 0.00 0.00 0.00; Mo 1.20 1.13 -1.90; Mo -0.66 -1.51 -1.90; W -1.55 1.10 -1.88; Mo 2.06 -1.46 -1.86; Mo 0.26 -0.19 -4.04; Mo 0.26 3.67 -1.89; Mo -3.37 -1.47 -1.89"}}, "clean_surface": {"work_function_eV": {"r²SCAN+rVV10": 4.82, "PBEsol": 4.77, "RPBE": 4.5}, "top_layer's_d_band_centre_from_the_Fermi_level_eV": {"r²SCAN+rVV10": {"Mo": -0.21, "W": -0.05}}}, "free_atom": {"moment_muB": {"r²SCAN+rVV10": 1.0, "PBEsol": 1.0, "RPBE": 1.0}}, "run_times": ["r²SCAN+rVV10 relaxation of a bulk metal in the DFT code (1 atoms): 9 s on 8 vCPUs (AMD EPYC).", "r²SCAN+rVV10 relaxation of a clean slab (64 atoms): 380 s on 16 vCPUs (AMD EPYC).", "search for sites and paths on the learned potential PET-MAD-S v1.6.0 (65 atoms): 299 s on 8 vCPUs (Intel Xeon).", "r²SCAN+rVV10 single points that steer the search in the DFT code, 4 runs (65 atoms): 64 to 274 s each on 16 vCPUs (AMD EPYC, Intel Xeon, Intel Xeon 6975P-C).", "search for sites and paths on the learned potential PET-OMat-S v1.0.0, corrected to the DFT points so far, 2 runs (65 atoms): 172 to 556 s each on 8 vCPUs (AMD EPYC).", "r²SCAN+rVV10 points that settle a minimum, and its search for lower states, in the DFT code, 2 runs (65 atoms): 904 to 932 s each on 16 vCPUs (AMD EPYC 9755).", "r²SCAN+rVV10 points that settle a saddle, and its search for lower states, in the DFT code, 2 runs (65 atoms): 760 to 783 s each on 16 vCPUs (Intel Xeon).", "r²SCAN+rVV10 single point of a clean slab, with the search for lower states, in the DFT code (64 atoms): 624 s on 16 vCPUs (AMD EPYC).", "r²SCAN+rVV10 states of a free atom in the DFT code (1 atoms): 31 s on 8 vCPUs (AMD EPYC).", "r²SCAN+rVV10 single points for the adatom's vibrations in the DFT code, 2 runs (65 atoms): 194 to 818 s each on 16 vCPUs (AMD EPYC, Intel Xeon).", "PBEsol relaxation of a bulk metal in the DFT code (1 atoms): 7 s on 8 vCPUs (AMD EPYC).", "PBEsol relaxation of a clean slab, 2 runs (64 atoms): 27 to 300 s each on 16 vCPUs (AMD EPYC).", "PBEsol single point of a clean slab, with the search for lower states, in the DFT code (64 atoms): 239 s on 16 vCPUs (AMD EPYC).", "PBEsol states of a free atom in the DFT code (1 atoms): 11 s on 8 vCPUs (AMD EPYC).", "PBEsol points that settle a minimum, and its search for lower states, in the DFT code, 2 runs (65 atoms): 376 to 484 s each on 16 vCPUs (Intel Xeon).", "PBEsol points that settle a saddle, and its search for lower states, in the DFT code, 2 runs (65 atoms): 263 to 275 s each on 16 vCPUs (AMD EPYC).", "RPBE relaxation of a bulk metal in the DFT code (1 atoms): 7 s on 8 vCPUs (AMD EPYC).", "RPBE relaxation of a clean slab, 2 runs (64 atoms): 34 to 243 s each on 16 vCPUs (AMD EPYC).", "RPBE single point of a clean slab, with the search for lower states, in the DFT code (64 atoms): 344 s on 16 vCPUs (AMD EPYC).", "RPBE states of a free atom in the DFT code (1 atoms): 11 s on 8 vCPUs (AMD EPYC).", "RPBE points that settle a minimum, and its search for lower states, in the DFT code, 2 runs (65 atoms): 448 to 596 s each on 16 vCPUs (AMD EPYC, Intel Xeon).", "RPBE points that settle a saddle, and its search for lower states, in the DFT code, 2 runs (65 atoms): 260 to 298 s each on 16 vCPUs (AMD EPYC)."]}